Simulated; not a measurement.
{"formula": "ZrPd6Zn5", "space_group": "Cmmm", "property": "relaxed structure and formation energy", "method": {"name": "r²SCAN", "program": "dft", "known_error": "On alloys and other crystals with few anions or none in our tests, it missed measured formation enthalpies by 0.05 eV per atom and volumes by 1.5% on average. Its competing phases and elements may have used any of our builds. Put on one zero, their energies agreed within 0.13 meV per atom in nine of ten, but about one magnetic run in fifty ended in another state."}, "notes": ["A learned potential took the relaxation's first steps, and DFT finished it. No distortion of lower symmetry was looked for, except any that an order of spins or orbitals brings, so the crystal may be unstable against one.", "The hull is built from a list of measured and predicted phases of these elements, in the same method. Most of those were relaxed by a learned potential and then loosely by DFT, which in a few left the potential's cell as it was.", "In our tests the cohesive energies of 22 transition metals missed by 0.4 eV per atom on average, and a compound carries its elements' errors in proportion.", "The states at the Fermi level are averaged over about 0.1 eV.", "A label such as Pd1 counts that element's sites, in the structure's order.", "The formation energy is relative to ω-Zr (lower in r²SCAN than its usual form), fcc Pd (ferromagnetic in r²SCAN, unlike the real metal; the moments lower that metal by about 10 meV per Pd atom) and hcp Zn.", "Our list of phases has no other structure of this formula, so none was compared."], "values": {"formation_energy_eV_per_atom": -0.603, "energy_above_hull_meV_per_atom": 27, "cohesive_energy_eV_per_atom": 3.74, "band_gap_eV": 0.0, "states_at_fermi_level_per_eV_per_atom": 0.28, "unenhanced_sommerfeld_coefficient_mJ_per_K2_per_mol_of_atoms": 0.65, "density_g_per_cm3": 9.95, "volume_Å3_per_atom": 14.69, "magnetic_order": "none", "dimensions_of_bonding": 3, "is_polar": false, "nearest_neighbours_Å": {"Pd–Zn": 2.62, "Zr–Pd": 2.74}, "neighbours": {"Zr": "8 Pd (4 at 2.74 and 4 at 2.76 Å) and 4 Zn at 2.94 Å [cuboctahedron]", "Pd1": "6 Zn (2 at 2.62, 2 at 2.67 and 2 at 2.79 Å), 2 Zr at 2.74 Å and 4 Pd at 2.90 Å [cuboctahedron]", "Pd2": "7 Zn at 2.65 to 2.75 Å, 1 Zr at 2.76 Å and 4 Pd (2 at 2.84 and 2 at 2.90 Å) [cuboctahedron]", "Zn1": "8 Pd (4 at 2.67 and 4 at 2.68 Å) and 4 Zn at 2.85 Å [cuboctahedron]", "Zn2": "8 Pd (2 at 2.65, 4 at 2.75 and 2 at 2.79 Å), 2 Zn at 2.77 Å and 2 Zr at 2.94 Å [cuboctahedron]", "Zn3": "8 Pd (2 at 2.62 and 6 at 2.67 Å) and 4 Zn (2 at 2.85 and 2 at 2.94 Å) [cuboctahedron]"}, "lowest_mixture_of_other_formulas": [{"formula": "PdZn", "space_group": "P4/mmm", "share_of_atoms": 0.667, "formation_energy_eV_per_atom": -0.596, "structure_is_from": "the Materials Project"}, {"formula": "ZrPd2Zn", "space_group": "Pmmn", "share_of_atoms": 0.333, "formation_energy_eV_per_atom": -0.7, "structure_is_from": "OQMD"}], "energy_above_that_mixture_meV_per_atom": 27}, "structure": {"cell": {"a": 4.088, "b": 12.169, "c": 7.087}, "sites": [["Zr", "2a", 0, 0, 0], ["Pd", "4l", 0, 0.5, 0.2581], ["Pd", "8n", 0, 0.1691, 0.2586], ["Zn", "2d", 0, 0, 0.5], ["Zn", "4i", 0, 0.3268, 0], ["Zn", "4j", 0, 0.3371, 0.5]], "relaxed_in": "r²SCAN", "before_relaxation": {"source": "a calculated one from the Alexandria database", "space_group": "Cmmm", "cell": {"a": 4.11, "b": 12.265, "c": 7.232}, "sites": [["Zr", "2a", 0, 0, 0], ["Pd", "4l", 0, 0.5, 0.2566], ["Pd", "8n", 0, 0.1686, 0.2573], ["Zn", "2d", 0, 0, 0.5], ["Zn", "4i", 0, 0.3268, 0], ["Zn", "4j", 0, 0.3359, 0.5]]}}, "notes_on_the_results": {"notes": ["No lower state came from starting with parallel spins."]}, "run_times": {"relaxation_and_ground_state": ["The learned potential PET-MAD, first guess at the structure, which DFT may not use (12 atoms): 14 s on 4 vCPUs (AMD EPYC).", "r²SCAN single point, 5 runs (12 atoms): from 10 s (192 k-points, light settings) to 47 s (480 k-points) on 4 vCPUs (AMD EPYC), summing to 2.2 min.", "r²SCAN relaxation (12 atoms, 216 k-points, 5 steps): 16 s on 16 vCPUs (AMD EPYC).", "r²SCAN single point with band energies (12 atoms, 240 k-points, bands at 204 k-points): 16 s on 16 vCPUs (AMD EPYC).", "Together these used 18 vCPU-minutes."]}}